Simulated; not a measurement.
{"formula": "CeAg2Si2", "space_group": "I4/mmm", "property": "magnetic ground state among collinear orders", "method": {"name": "r²SCAN", "program": "dft", "known_error": "On compounds of Ce, Yb and the actinides in our tests, it told rightly whether a magnet has a net moment or is an antiferromagnet in 29 of 41, and gave moments to 30 of 43 that have no magnetic order."}, "notes": ["The moments are spins alone, and a site's is that within a sphere whose radius is about 0.4 of its atom's shortest bond.", "r²SCAN leaves the 4f electron of trivalent Ce at the Fermi level, which can make an insulator a metal. A partly filled 4f shell has several states in r²SCAN, and a calculation can end in one that is up to 0.1 eV per atom above the lowest.", "r²SCAN can give a metal moments that are too large, or that the real one lacks, and can choose the wrong order.", "The moment on Ce is the spin alone, without the orbital moment, which opposes the spin and is usually larger."], "caution": "Some of these results are doubtful; see the notes after them.", "values": {"magnetic_order": "antiferromagnetic", "kind_of_order_is_decided_in_this_method": false, "net_moment_μB_per_formula_unit": 0.0, "site_moments_μB": {"Ce": [0.92, -0.92]}, "list_of_orders": [{"order": "spins opposed in half of the Ce–Ce pairs at 4.24 Å and 1/4 at 6.14 Å", "energy_meV_per_magnetic_atom": -3.9}, {"order": "the ground state's order (spins opposed in all of the Ce–Ce pairs at 4.24 Å and half at 6.14 Å)", "energy_meV_per_magnetic_atom": -0.3}, {"order": "parallel spins", "energy_meV_per_magnetic_atom": 0}, {"order": "spins opposed in none of the Ce–Ce pairs at 4.24 Å and all at 6.14 Å", "energy_meV_per_magnetic_atom": 1.2}]}, "structure": {"cell": {"a": 4.239, "c": 10.719}, "sites": [["Ce", "2a", 0, 0, 0], ["Ag", "4d", 0, 0.5, 0.25], ["Si", "4e", 0, 0, 0.3915]], "relaxed_in": "r²SCAN", "starting_structure": "a measured one from the Crystallography Open Database"}, "measured": ["The measured magnetic order is antiferromagnetic, in a spin-density wave or a square wave, at low temperature (quoted by Scheerer et al., arXiv:1711.02965, 2017).", "A real order can be non-collinear, or repeat over a longer distance than any of the few arrangements that are calculated."], "ground_state": {"method": "r²SCAN", "program": "dft", "energy_above_hull_meV_per_atom": 0}, "notes_on_the_results": {"notes": ["By their coarse meshes of k-points, the list's energies can be several meV off.", "The magnetic order is undecided, since the states that were compared may fill their orbitals differently. The values are for the one that ends lowest. Spins are opposed in all of the Ce–Ce pairs at 4.24 Å and in none at 6.00 Å. The spins form alternating (110) layers, 3.0 Å apart.", "This is the lowest state found from six collinear starts. The list's distances and energies, per Ce, are from rougher runs with fewer k-points, on the structure relaxed from parallel spins. With the full k-points, and relaxed only where that promised a gain, this state lies 160 meV per Ce below parallel spins. Relaxing this order promised next to no gain, so its structure is the one to which the parallel start relaxed. The order that is lowest in the list ends 17.5 meV per Ce above this one. The list leaves out further states, from +36 up.", "In our runs on such 4f spins, the parallel order and the best opposed one mostly lie within a few meV, so a difference this large probably comes from another filling of the 4f orbitals. So the order is in doubt."]}}